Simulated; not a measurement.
{"material": "amorphous Zn₀.₇Al₀.₃O₁.₁₅ on GaN", "family": "amorphous insulators on GaN and silicon carbide", "design": {"channel": "GaN", "host": "Zn", "guest": "Al", "share": 0.3, "nitrogen": 0}, "what": "one periodic stack of amorphous Zn₀.₇Al₀.₃O₁.₁₅ and GaN(0001), with two interfaces", "formula": "Al20Ga120Zn46H18N120O85", "method": "Quenched from the melt with the learned potential PET-MAD, and partly relaxed in r²SCAN with the channel's inner planes held. The barriers use this stack's line-up, HSE06 edges for the channel, and dielectric-dependent PBE0 edges for the vibrating glass. The channel is two mirrored halves, whose backs are capped with hydrogen and face each other across a gap.", "check_against_measurements": {"summary": "Barriers for holes were compared with 18 photoemission values from three groups, mostly of simple oxides on GaN. A change of insulator within one group's values was 0.63 eV off, against 1.03 eV for predicting no change, but among the metal oxides alone it was hardly better than predicting no change. Barriers for electrons failed the same check (1.6 eV off, no better than no change), and oxynitrides, the interface's own dipole and the other properties are unchecked.", "properties": {"barrier for holes": {"bar": "missed, with an error in a change of 0.63 eV, where 0.5 was allowed and predicting no change gives 1.03", "least_change_taken_as_resolved": "0.65 eV"}}, "failed": {"barrier for electrons": "an error in a change of 1.63 eV, against a bar of 0.50 and 1.60 for predicting no change"}}, "known_limit": "Against 12 measured cases on GaN and SiC, ten of this method's conduction edges were within about 0.8 eV, as often high as low. MgO's was about 3 eV too low, and that of an oxide of Al and Ti 1.5 eV too high. So a change in the barrier for electrons between insulators was no better than predicting none.", "caveats": ["By our own rule, a cell is partly crystallised if its cations' strongest Bragg peak is over half a perfect crystal's. Glassy ones have 0.15 to 0.4 of it, and some lie between.", "The hybrid's gaps of these glasses can miss those of real films by about 2 eV either way. Silica's is 9.9 eV against a measured 8.9 (Afanas'ev and Stesmans, 2000), and MgO's barriers on GaN are 2.3 eV for holes and 0.1 for electrons, against a measured 1.2 and 2.8 (Supardan and colleagues, 2019)."], "against_photoemission": "This very pair wasn't compared. In the check's ZnO on GaN, the barrier for holes is 0.71 eV below one group's measured value. This design may miss by another amount.", "quench_ps": 14.7, "partly_crystallised": false, "strongest_bragg_peak_of_the_cations": 0.183, "barriers_ev": {"electrons": 0.135, "holes": 1.164}, "r2scan_gap_at_one_k_point_ev": 2.116, "largest_force_left_ev_angstrom": 0.05, "structure_from_learned_potential": {"lattice_angstrom": [[9.567, 5.524, 0.0], [-9.567, 5.524, 0.0], [0.0, 0.0, 50.044]], "sites_fractional": [["Ga", 0.0014, 0.5003, 0.5625], ["Ga", 0.1622, 0.8276, 0.5607], ["Ga", 0.0019, 0.0007, 0.56], ["Ga", 0.1708, 0.3323, 0.5621], ["Ga", 0.332, 0.6667, 0.5597], ["Ga", 0.3366, 0.1641, 0.5607], ["Ga", 0.5036, 0.5014, 0.5598], ["Ga", 0.6661, 0.8293, 0.5595], ["Ga", 0.5024, 0.9992, 0.5611], ["Ga", 0.671, 0.3346, 0.5598], ["Ga", 0.83, 0.6615, 0.5587], ["Ga", 0.8391, 0.1668, 0.5619], ["N", 0.1648, 0.6649, 0.5476], ["N", 0.3324, 0.9949, 0.5485], ["N", 0.1709, 0.1667, 0.5478], ["N", 0.3336, 0.4989, 0.5482], ["N", 0.5006, 0.8332, 0.5477], ["N", 0.5016, 0.3325, 0.5477], ["N", 0.6669, 0.6656, 0.5463], ["N", 0.8334, 0.9979, 0.5477], ["N", 0.6707, 0.1651, 0.5484], ["N", 0.8373, 0.4994, 0.5471], ["N", 0.9986, 0.8316, 0.5479], ["N", 0.0044, 0.3344, 0.5492], ["Ga", 0.1658, 0.6661, 0.5088], ["Ga", 0.3332, 0.9992, 0.5091], ["Ga", 0.1675, 0.1672, 0.5089], ["Ga", 0.3329, 0.4993, 0.509], ["Ga", 0.5001, 0.8336, 0.5087], ["Ga", 0.5002, 0.3332, 0.5088], ["Ga", 0.6665, 0.6666, 0.508], ["Ga", 0.8333, 0.0, 0.5089], ["Ga", 0.6675, 0.1662, 0.5092], ["Ga", 0.8343, 0.4997, 0.5086], ["Ga", 0.0001, 0.8334, 0.5088], ["Ga", 0.0007, 0.3338, 0.5096], ["N", 0.0, 0.5, 0.496], ["N", 0.1667, 0.8333, 0.496], ["N", 0.0, 0.0, 0.496], ["N", 0.1667, 0.3333, 0.496], ["N", 0.3333, 0.6667, 0.496], ["N", 0.3333, 0.1667, 0.496], ["N", 0.5, 0.5, 0.496], ["N", 0.6667, 0.8333, 0.496], ["N", 0.5, 0.0, 0.496], ["N", 0.6667, 0.3333, 0.496], ["N", 0.8333, 0.6667, 0.496], ["N", 0.8333, 0.1667, 0.496], ["Ga", 0.0, 0.5, 0.4569], ["Ga", 0.1667, 0.8333, 0.4569], ["Ga", 0.0, 0.0, 0.4569], ["Ga", 0.1667, 0.3333, 0.4569], ["Ga", 0.3333, 0.6667, 0.4569], ["Ga", 0.3333, 0.1667, 0.4569], ["Ga", 0.5, 0.5, 0.4569], ["Ga", 0.6667, 0.8333, 0.4569], ["Ga", 0.5, 0.0, 0.4569], ["Ga", 0.6667, 0.3333, 0.4569], ["Ga", 0.8333, 0.6667, 0.4569], ["Ga", 0.8333, 0.1667, 0.4569], ["N", 0.1667, 0.6667, 0.4441], ["N", 0.3333, 1.0, 0.4441], ["N", 0.1667, 0.1667, 0.4441], ["N", 0.3333, 0.5, 0.4441], ["N", 0.5, 0.8333, 0.4441], ["N", 0.5, 0.3333, 0.4441], ["N", 0.6667, 0.6667, 0.4441], ["N", 0.8333, 1.0, 0.4441], ["N", 0.6667, 0.1667, 0.4441], ["N", 0.8333, 0.5, 0.4441], ["N", 0.0, 0.8333, 0.4441], ["N", 1.0, 0.3333, 0.4441], ["Ga", 0.1667, 0.6667, 0.405], ["Ga", 0.3333, 1.0, 0.405], ["Ga", 0.1667, 0.1667, 0.405], ["Ga", 0.3333, 0.5, 0.405], ["Ga", 0.5, 0.8333, 0.405], ["Ga", 0.5, 0.3333, 0.405], ["Ga", 0.6667, 0.6667, 0.405], ["Ga", 0.8333, 1.0, 0.405], ["Ga", 0.6667, 0.1667, 0.405], ["Ga", 0.8333, 0.5, 0.405], ["Ga", 0.0, 0.8333, 0.405], ["Ga", 1.0, 0.3333, 0.405], ["N", 0.0, 0.5, 0.3922], ["N", 0.1667, 0.8333, 0.3922], ["N", 0.0, 0.0, 0.3922], ["N", 0.1667, 0.3333, 0.3922], ["N", 0.3333, 0.6667, 0.3922], ["N", 0.3333, 0.1667, 0.3922], ["N", 0.5, 0.5, 0.3922], ["N", 0.6667, 0.8333, 0.3922], ["N", 0.5, 0.0, 0.3922], ["N", 0.6667, 0.3333, 0.3922], ["N", 0.8333, 0.6667, 0.3922], ["N", 0.8333, 0.1667, 0.3922], ["Ga", 0.0, 0.5, 0.3531], ["Ga", 0.1667, 0.8333, 0.3531], ["Ga", 0.0, 0.0, 0.3531], ["Ga", 0.1667, 0.3333, 0.3531], ["Ga", 0.3333, 0.6667, 0.3531], ["Ga", 0.3333, 0.1667, 0.3531], ["Ga", 0.5, 0.5, 0.3531], ["Ga", 0.6667, 0.8333, 0.3531], ["Ga", 0.5, 0.0, 0.3531], ["Ga", 0.6667, 0.3333, 0.3531], ["Ga", 0.8333, 0.6667, 0.3531], ["Ga", 0.8333, 0.1667, 0.3531], ["N", 0.1667, 0.6667, 0.3403], ["N", 0.3333, 1.0, 0.3403], ["N", 0.1667, 0.1667, 0.3403], ["N", 0.3333, 0.5, 0.3403], ["N", 0.5, 0.8333, 0.3403], ["N", 0.5, 0.3333, 0.3403], ["N", 0.6667, 0.6667, 0.3403], ["N", 0.8333, 1.0, 0.3403], ["N", 0.6667, 0.1667, 0.3403], ["N", 0.8333, 0.5, 0.3403], ["N", 0.0, 0.8333, 0.3403], ["N", 1.0, 0.3333, 0.3403], ["H", 0.3333, 1.0, 0.3199], ["H", 0.1667, 0.1667, 0.3199], ["H", 0.3333, 0.5, 0.3199], ["H", 0.5, 0.8333, 0.3199], ["H", 0.6667, 0.6667, 0.3199], ["H", 0.6667, 0.1667, 0.3199], ["H", 0.8333, 0.5, 0.3199], ["H", 0.0, 0.8333, 0.3199], ["H", 1.0, 0.3333, 0.3199], ["Ga", 0.9964, 0.4969, 0.9999], ["Ga", 0.1597, 0.8311, 0.9985], ["Ga", 0.9962, 0.9985, 0.999], ["Ga", 0.1645, 0.3314, 0.0066], ["Ga", 0.3317, 0.6704, 0.9983], ["Ga", 0.3311, 0.1643, 0.001], ["Ga", 0.4987, 0.4978, 0.0014], ["Ga", 0.6644, 0.8324, 1.0], ["Ga", 0.499, 0.001, 0.9993], ["Ga", 0.6629, 0.3322, 0.0014], ["Ga", 0.8299, 0.6661, 0.9989], ["Ga", 0.8296, 0.1627, 0.9996], ["N", 0.1638, 0.6663, 0.0122], ["N", 0.3293, 0.995, 0.0122], ["N", 0.1626, 0.1638, 0.0137], ["N", 0.3307, 0.5019, 0.0122], ["N", 0.4983, 0.8332, 0.0124], ["N", 0.4962, 0.3314, 0.0141], ["N", 0.665, 0.6667, 0.0133], ["N", 0.8308, 0.9985, 0.0125], ["N", 0.6663, 0.1658, 0.0134], ["N", 0.8315, 0.5006, 0.0124], ["N", 0.9959, 0.8326, 0.0124], ["N", 0.9957, 0.3291, 0.013], ["Ga", 0.1668, 0.6674, 0.0512], ["Ga", 0.3329, 0.9984, 0.0514], ["Ga", 0.166, 0.1645, 0.0527], ["Ga", 0.3348, 0.5024, 0.0523], ["Ga", 0.5001, 0.8337, 0.0514], ["Ga", 0.4997, 0.3329, 0.0524], ["Ga", 0.6676, 0.6675, 0.0519], ["Ga", 0.8331, 0.9997, 0.0515], ["Ga", 0.6664, 0.1661, 0.0519], ["Ga", 0.8331, 0.5007, 0.0516], ["Ga", 0.9996, 0.833, 0.0514], ["Ga", 0.9976, 0.3327, 0.0526], ["N", 0.0, 0.5, 0.0647], ["N", 0.1667, 0.8333, 0.0647], ["N", 0.0, 0.0, 0.0647], ["N", 0.1667, 0.3333, 0.0647], ["N", 0.3333, 0.6667, 0.0647], ["N", 0.3333, 0.1667, 0.0647], ["N", 0.5, 0.5, 0.0647], ["N", 0.6667, 0.8333, 0.0647], ["N", 0.5, 0.0, 0.0647], ["N", 0.6667, 0.3333, 0.0647], ["N", 0.8333, 0.6667, 0.0647], ["N", 0.8333, 0.1667, 0.0647], ["Ga", 0.0, 0.5, 0.1038], ["Ga", 0.1667, 0.8333, 0.1038], ["Ga", 0.0, 0.0, 0.1038], ["Ga", 0.1667, 0.3333, 0.1038], ["Ga", 0.3333, 0.6667, 0.1038], ["Ga", 0.3333, 0.1667, 0.1038], ["Ga", 0.5, 0.5, 0.1038], ["Ga", 0.6667, 0.8333, 0.1038], ["Ga", 0.5, 0.0, 0.1038], ["Ga", 0.6667, 0.3333, 0.1038], ["Ga", 0.8333, 0.6667, 0.1038], ["Ga", 0.8333, 0.1667, 0.1038], ["N", 0.1667, 0.6667, 0.1166], ["N", 0.3333, 1.0, 0.1166], ["N", 0.1667, 0.1667, 0.1166], ["N", 0.3333, 0.5, 0.1166], ["N", 0.5, 0.8333, 0.1166], ["N", 0.5, 0.3333, 0.1166], ["N", 0.6667, 0.6667, 0.1166], ["N", 0.8333, 1.0, 0.1166], ["N", 0.6667, 0.1667, 0.1166], ["N", 0.8333, 0.5, 0.1166], ["N", 0.0, 0.8333, 0.1166], ["N", 1.0, 0.3333, 0.1166], ["Ga", 0.1667, 0.6667, 0.1557], ["Ga", 0.3333, 1.0, 0.1557], ["Ga", 0.1667, 0.1667, 0.1557], ["Ga", 0.3333, 0.5, 0.1557], ["Ga", 0.5, 0.8333, 0.1557], ["Ga", 0.5, 0.3333, 0.1557], ["Ga", 0.6667, 0.6667, 0.1557], ["Ga", 0.8333, 1.0, 0.1557], ["Ga", 0.6667, 0.1667, 0.1557], ["Ga", 0.8333, 0.5, 0.1557], ["Ga", 0.0, 0.8333, 0.1557], ["Ga", 1.0, 0.3333, 0.1557], ["N", 0.0, 0.5, 0.1685], ["N", 0.1667, 0.8333, 0.1685], ["N", 0.0, 0.0, 0.1685], ["N", 0.1667, 0.3333, 0.1685], ["N", 0.3333, 0.6667, 0.1685], ["N", 0.3333, 0.1667, 0.1685], ["N", 0.5, 0.5, 0.1685], ["N", 0.6667, 0.8333, 0.1685], ["N", 0.5, 0.0, 0.1685], ["N", 0.6667, 0.3333, 0.1685], ["N", 0.8333, 0.6667, 0.1685], ["N", 0.8333, 0.1667, 0.1685], ["Ga", 0.0, 0.5, 0.2076], ["Ga", 0.1667, 0.8333, 0.2076], ["Ga", 0.0, 0.0, 0.2076], ["Ga", 0.1667, 0.3333, 0.2076], ["Ga", 0.3333, 0.6667, 0.2076], ["Ga", 0.3333, 0.1667, 0.2076], ["Ga", 0.5, 0.5, 0.2076], ["Ga", 0.6667, 0.8333, 0.2076], ["Ga", 0.5, 0.0, 0.2076], ["Ga", 0.6667, 0.3333, 0.2076], ["Ga", 0.8333, 0.6667, 0.2076], ["Ga", 0.8333, 0.1667, 0.2076], ["N", 0.1667, 0.6667, 0.2204], ["N", 0.3333, 1.0, 0.2204], ["N", 0.1667, 0.1667, 0.2204], ["N", 0.3333, 0.5, 0.2204], ["N", 0.5, 0.8333, 0.2204], ["N", 0.5, 0.3333, 0.2204], ["N", 0.6667, 0.6667, 0.2204], ["N", 0.8333, 1.0, 0.2204], ["N", 0.6667, 0.1667, 0.2204], ["N", 0.8333, 0.5, 0.2204], ["N", 0.0, 0.8333, 0.2204], ["N", 1.0, 0.3333, 0.2204], ["H", 0.3333, 1.0, 0.2408], ["H", 0.1667, 0.1667, 0.2408], ["H", 0.3333, 0.5, 0.2408], ["H", 0.5, 0.8333, 0.2408], ["H", 0.6667, 0.6667, 0.2408], ["H", 0.6667, 0.1667, 0.2408], ["H", 0.8333, 0.5, 0.2408], ["H", 0.0, 0.8333, 0.2408], ["H", 1.0, 0.3333, 0.2408], ["Zn", 0.4852, 0.3223, 0.9497], ["Al", 0.6862, 0.2542, 0.8866], ["O", 0.3982, 0.8865, 0.7379], ["O", 0.3104, 0.6442, 0.714], ["O", 0.3205, 0.5312, 0.7649], ["O", 0.8252, 0.7895, 0.6361], ["O", 0.4672, 0.1334, 0.7665], ["Zn", 0.0905, 0.501, 0.8383], ["O", 0.2878, 0.9607, 0.6499], ["O", 0.5196, 0.7139, 0.8049], ["Zn", 0.9793, 0.8333, 0.6114], ["Zn", 0.4583, 0.1254, 0.8438], ["Zn", 0.8412, 0.8845, 0.717], ["Zn", 0.8106, 0.6727, 0.6678], ["Zn", 0.9786, 0.2656, 0.8766], ["O", 0.7939, 0.8604, 0.7872], ["Zn", 0.55, 0.2029, 0.6148], ["Zn", 0.9713, 0.0286, 0.7902], ["Zn", 0.8353, 0.4995, 0.6149], ["O", 0.9199, 0.8546, 0.6854], ["O", 0.233, 0.2341, 0.7525], ["O", 0.1252, 0.3596, 0.8503], ["O", 0.0238, 0.6269, 0.8518], ["Zn", 0.2909, 0.3494, 0.8527], ["Al", 0.6481, 0.6572, 0.9509], ["Zn", 0.9633, 0.7317, 0.9366], ["O", 0.4852, 0.9339, 0.6867], ["Zn", 0.0175, 0.939, 0.8876], ["O", 0.5267, 0.0155, 0.9626], ["O", 0.1407, 0.5779, 0.804], ["O", 0.5572, 0.9044, 0.9096], ["Zn", 0.1616, 0.6649, 0.9489], ["O", 0.1322, 0.8218, 0.9612], ["Zn", 0.3615, 0.3349, 0.6118], ["O", 0.0028, 0.012, 0.9626], ["Zn", 0.2742, 0.5731, 0.6772], ["Al", 0.4213, 0.6258, 0.7371], ["O", 0.6094, 0.3408, 0.7179], ["Zn", 0.1157, 0.9362, 0.6925], ["O", 0.5913, 0.2984, 0.8286], ["Zn", 0.4357, 0.6533, 0.6168], ["Zn", 0.6761, 0.9914, 0.6107], ["O", 0.0143, 0.0102, 0.5969], ["Zn", 0.3062, 0.1544, 0.7794], ["O", 0.1782, 0.0023, 0.9089], ["O", 0.3166, 0.6754, 0.596], ["Zn", 0.8852, 0.5328, 0.7533], ["Zn", 0.8558, 0.9565, 0.6566], ["O", 0.3118, 0.4305, 0.6751], ["O", 0.0018, 0.5164, 0.5993], ["Zn", 0.4705, 0.7729, 0.8822], ["O", 0.2436, 0.1262, 0.6896], ["Zn", 0.1714, 0.0221, 0.9461], ["Zn", 0.911, 0.5956, 0.8845], ["Zn", 0.1557, 0.2304, 0.6777], ["O", 0.2887, 0.9554, 0.8371], ["Zn", 0.7172, 0.0088, 0.8864], ["Zn", 0.7193, 0.3495, 0.6697], ["O", 0.5646, 0.1699, 0.652], ["Zn", 0.3813, 0.1577, 0.6638], ["O", 0.1437, 0.8204, 0.5988], ["O", 0.6037, 0.6466, 0.9172], ["O", 0.6079, 0.9862, 0.7835], ["O", 0.0598, 0.3691, 0.9081], ["Al", 0.0181, 0.1586, 0.6126], ["Al", 0.6296, 0.5074, 0.7198], ["O", 0.7857, 0.1876, 0.8702], ["O", 0.8103, 0.6551, 0.5957], ["Zn", 0.9324, 0.3878, 0.9322], ["O", 0.2601, 0.6942, 0.6529], ["O", 0.0382, 0.203, 0.7107], ["O", 0.7589, 0.2142, 0.6835], ["O", 0.691, 0.3463, 0.5959], ["O", 0.4427, 0.3117, 0.9133], ["O", 0.1911, 0.809, 0.6982], ["Al", 0.6683, 0.1741, 0.9508], ["O", 0.5664, 0.7895, 0.7458], ["Al", 0.6093, 0.2326, 0.7422], ["O", 0.643, 0.8099, 0.865], ["O", 0.7834, 0.6211, 0.7389], ["O", 0.3374, 0.6962, 0.9617], ["O", 0.5101, 0.0093, 0.5987], ["O", 0.4509, 0.3368, 0.6452], ["Al", 0.4836, 0.4855, 0.6635], ["O", 0.321, 0.1688, 0.9653], ["O", 0.0361, 0.6081, 0.916], ["O", 0.5131, 0.5205, 0.5965], ["Al", 0.6271, 0.8354, 0.7806], ["O", 0.8934, 0.7434, 0.9015], ["O", 0.7383, 0.2564, 0.9201], ["O", 0.3026, 0.8346, 0.7876], ["O", 0.0947, 0.6547, 0.7494], ["O", 0.6492, 0.8086, 0.5967], ["O", 0.4904, 0.4713, 0.8588], ["Zn", 0.5055, 0.8448, 0.9452], ["O", 0.6967, 0.9823, 0.6479], ["Al", 0.5642, 0.9305, 0.7202], ["O", 0.5151, 0.5022, 0.9652], ["O", 0.1478, 0.0633, 0.8029], ["Zn", 0.7768, 0.1431, 0.7668], ["Al", 0.1716, 0.023, 0.8358], ["Zn", 0.3299, 0.6364, 0.7968], ["Al", 0.2348, 0.7454, 0.7263], ["Zn", 0.3164, 0.9742, 0.6123], ["O", 0.6571, 0.1074, 0.7346], ["Zn", 0.7449, 0.7848, 0.8943], ["Zn", 0.515, 0.4816, 0.8974], ["O", 0.7341, 0.6071, 0.8331], ["Zn", 0.9319, 0.7201, 0.829], ["O", 0.8212, 0.5194, 0.6527], ["O", 0.2712, 0.1702, 0.8562], ["O", 0.808, 0.6688, 0.9618], ["Zn", 0.6061, 0.3373, 0.7917], ["O", 0.643, 0.3054, 0.9654], ["Zn", 0.6193, 0.693, 0.8343], ["O", 0.6601, 0.8173, 0.9625], ["O", 0.9546, 0.163, 0.7673], ["O", 0.8714, 0.9934, 0.9043], ["Zn", 0.1546, 0.5519, 0.8954], ["Al", 0.6775, 0.6786, 0.6138], ["Zn", 0.8837, 0.779, 0.765], ["Al", 0.3672, 0.401, 0.7608], ["O", 0.5109, 0.1353, 0.8801], ["Zn", 0.8577, 0.1577, 0.7038], ["O", 0.0108, 0.8987, 0.8491], ["O", 0.9771, 0.7137, 0.7907], ["O", 0.4794, 0.5024, 0.7336], ["O", 0.4489, 0.3606, 0.7859], ["O", 0.8615, 0.1478, 0.5984], ["Al", 0.3118, 0.8511, 0.6712], ["O", 0.728, 0.4276, 0.8764], ["O", 0.3612, 0.1636, 0.5978], ["Al", 0.0606, 0.1458, 0.7417], ["O", 0.7241, 0.952, 0.7058], ["Al", 0.4446, 0.9617, 0.7705], ["O", 0.8165, 0.1575, 0.9621], ["Al", 0.6283, 0.0643, 0.6669], ["Zn", 0.1623, 0.6574, 0.6173], ["Zn", 0.8663, 0.0288, 0.9421], ["O", 0.1756, 0.3059, 0.5994], ["Al", 0.1289, 0.7041, 0.7841], ["O", 0.5475, 0.6321, 0.6417], ["Al", 0.6348, 0.4452, 0.8486], ["Zn", 0.2175, 0.7842, 0.8533], ["O", 0.0138, 0.4901, 0.9642], ["O", 0.9914, 0.958, 0.7429], ["Zn", 0.3472, 0.1423, 0.8936], ["O", 0.2859, 0.6751, 0.8707], ["O", 0.7475, 0.3431, 0.7661], ["O", 0.6259, 0.5565, 0.6866], ["O", 0.0208, 0.1401, 0.6475]]}, "structure_after_r2scan": {"lattice_angstrom": [[9.567, 5.524, 0.0], [-9.567, 5.524, 0.0], [0.0, 0.0, 50.044]], "sites_fractional": [["Ga", 0.0022, 0.5026, 0.5626], ["Ga", 0.1632, 0.8299, 0.5608], ["Ga", 0.0029, 0.0028, 0.56], ["Ga", 0.1714, 0.3342, 0.5619], ["Ga", 0.3326, 0.6684, 0.5597], ["Ga", 0.3376, 0.1666, 0.5608], ["Ga", 0.5043, 0.5034, 0.5599], ["Ga", 0.6669, 0.8315, 0.5595], ["Ga", 0.5029, 0.0012, 0.5613], ["Ga", 0.6722, 0.3366, 0.5601], ["Ga", 0.8306, 0.6636, 0.5589], ["Ga", 0.8401, 0.1686, 0.5618], ["N", 0.1656, 0.667, 0.5476], ["N", 0.3333, 0.9972, 0.5486], ["N", 0.1718, 0.1686, 0.5478], ["N", 0.3344, 0.5007, 0.5482], ["N", 0.5013, 0.8351, 0.5477], ["N", 0.5029, 0.3346, 0.5478], ["N", 0.6677, 0.6676, 0.5463], ["N", 0.8344, 0.9997, 0.5477], ["N", 0.6715, 0.167, 0.5485], ["N", 0.8382, 0.5016, 0.5472], ["N", 0.9994, 0.8334, 0.548], ["N", 0.0051, 0.3367, 0.5492], ["Ga", 0.1658, 0.6663, 0.5089], ["Ga", 0.3334, 0.9995, 0.5092], ["Ga", 0.1677, 0.1674, 0.509], ["Ga", 0.333, 0.4995, 0.5091], ["Ga", 0.5002, 0.8339, 0.5088], ["Ga", 0.5004, 0.3335, 0.5089], ["Ga", 0.6667, 0.6668, 0.5081], ["Ga", 0.8334, 0.0002, 0.5089], ["Ga", 0.6676, 0.1665, 0.5093], ["Ga", 0.8345, 0.5, 0.5087], ["Ga", 0.0001, 0.8336, 0.5088], ["Ga", 0.0009, 0.3342, 0.5097], ["N", 0.0, 0.5, 0.496], ["N", 0.1667, 0.8333, 0.496], ["N", 0.0, 0.0, 0.496], ["N", 0.1667, 0.3333, 0.496], ["N", 0.3333, 0.6667, 0.496], ["N", 0.3333, 0.1667, 0.496], ["N", 0.5, 0.5, 0.496], ["N", 0.6667, 0.8333, 0.496], ["N", 0.5, 0.0, 0.496], ["N", 0.6667, 0.3333, 0.496], ["N", 0.8333, 0.6667, 0.496], ["N", 0.8333, 0.1667, 0.496], ["Ga", 0.0, 0.5, 0.4569], ["Ga", 0.1667, 0.8333, 0.4569], ["Ga", 0.0, 0.0, 0.4569], ["Ga", 0.1667, 0.3333, 0.4569], ["Ga", 0.3333, 0.6667, 0.4569], ["Ga", 0.3333, 0.1667, 0.4569], ["Ga", 0.5, 0.5, 0.4569], ["Ga", 0.6667, 0.8333, 0.4569], ["Ga", 0.5, 0.0, 0.4569], ["Ga", 0.6667, 0.3333, 0.4569], ["Ga", 0.8333, 0.6667, 0.4569], ["Ga", 0.8333, 0.1667, 0.4569], ["N", 0.1667, 0.6667, 0.4441], ["N", 0.3333, 1.0, 0.4441], ["N", 0.1667, 0.1667, 0.4441], ["N", 0.3333, 0.5, 0.4441], ["N", 0.5, 0.8333, 0.4441], ["N", 0.5, 0.3333, 0.4441], ["N", 0.6667, 0.6667, 0.4441], ["N", 0.8333, 1.0, 0.4441], ["N", 0.6667, 0.1667, 0.4441], ["N", 0.8333, 0.5, 0.4441], ["N", 0.0, 0.8333, 0.4441], ["N", 1.0, 0.3333, 0.4441], ["Ga", 0.1667, 0.6667, 0.405], ["Ga", 0.3333, 1.0, 0.405], ["Ga", 0.1667, 0.1667, 0.405], ["Ga", 0.3333, 0.5, 0.405], ["Ga", 0.5, 0.8333, 0.405], ["Ga", 0.5, 0.3333, 0.405], ["Ga", 0.6667, 0.6667, 0.405], ["Ga", 0.8333, 1.0, 0.405], ["Ga", 0.6667, 0.1667, 0.405], ["Ga", 0.8333, 0.5, 0.405], ["Ga", 0.0, 0.8333, 0.405], ["Ga", 1.0, 0.3333, 0.405], ["N", 0.0, 0.5, 0.3922], ["N", 0.1667, 0.8333, 0.3922], ["N", 0.0, 0.0, 0.3922], ["N", 0.1667, 0.3333, 0.3922], ["N", 0.3333, 0.6667, 0.3922], ["N", 0.3333, 0.1667, 0.3922], ["N", 0.5, 0.5, 0.3922], ["N", 0.6667, 0.8333, 0.3922], ["N", 0.5, 0.0, 0.3922], ["N", 0.6667, 0.3333, 0.3922], ["N", 0.8333, 0.6667, 0.3922], ["N", 0.8333, 0.1667, 0.3922], ["Ga", 0.0, 0.5, 0.3531], ["Ga", 0.1667, 0.8333, 0.3531], ["Ga", 0.0, 0.0, 0.3531], ["Ga", 0.1667, 0.3333, 0.3531], ["Ga", 0.3333, 0.6667, 0.3531], ["Ga", 0.3333, 0.1667, 0.3531], ["Ga", 0.5, 0.5, 0.3531], ["Ga", 0.6667, 0.8333, 0.3531], ["Ga", 0.5, 0.0, 0.3531], ["Ga", 0.6667, 0.3333, 0.3531], ["Ga", 0.8333, 0.6667, 0.3531], ["Ga", 0.8333, 0.1667, 0.3531], ["N", 0.1667, 0.6667, 0.3403], ["N", 0.3333, 1.0, 0.3403], ["N", 0.1667, 0.1667, 0.3403], ["N", 0.3333, 0.5, 0.3403], ["N", 0.5, 0.8333, 0.3403], ["N", 0.5, 0.3333, 0.3403], ["N", 0.6667, 0.6667, 0.3403], ["N", 0.8333, 1.0, 0.3403], ["N", 0.6667, 0.1667, 0.3403], ["N", 0.8333, 0.5, 0.3403], ["N", 0.0, 0.8333, 0.3403], ["N", 1.0, 0.3333, 0.3403], ["H", 0.3333, 1.0, 0.3199], ["H", 0.1667, 0.1667, 0.3199], ["H", 0.3333, 0.5, 0.3199], ["H", 0.5, 0.8333, 0.3199], ["H", 0.6667, 0.6667, 0.3199], ["H", 0.6667, 0.1667, 0.3199], ["H", 0.8333, 0.5, 0.3199], ["H", 0.0, 0.8333, 0.3199], ["H", 1.0, 0.3333, 0.3199], ["Ga", 0.9973, 0.4976, 0.9999], ["Ga", 0.1602, 0.8316, 0.9985], ["Ga", 0.997, 0.9989, 0.9987], ["Ga", 0.1651, 0.3321, 0.0062], ["Ga", 0.3325, 0.6713, 0.9981], ["Ga", 0.3316, 0.1647, 0.0007], ["Ga", 0.4993, 0.4983, 0.0013], ["Ga", 0.665, 0.8328, 0.0002], ["Ga", 0.4996, 0.0019, 0.9992], ["Ga", 0.6638, 0.3328, 0.0011], ["Ga", 0.8305, 0.6667, 0.9989], ["Ga", 0.8303, 0.1633, 0.9995], ["N", 0.1647, 0.6668, 0.0122], ["N", 0.3301, 0.9956, 0.0122], ["N", 0.1634, 0.1645, 0.0135], ["N", 0.3316, 0.5027, 0.0121], ["N", 0.4989, 0.8342, 0.0124], ["N", 0.497, 0.3317, 0.0139], ["N", 0.6656, 0.6669, 0.0134], ["N", 0.8319, 0.9992, 0.0124], ["N", 0.667, 0.1665, 0.0133], ["N", 0.8321, 0.5011, 0.0124], ["N", 0.9964, 0.8331, 0.0123], ["N", 0.9964, 0.3296, 0.013], ["Ga", 0.1669, 0.6675, 0.0512], ["Ga", 0.3329, 0.9985, 0.0513], ["Ga", 0.166, 0.1646, 0.0525], ["Ga", 0.3348, 0.5025, 0.0522], ["Ga", 0.5, 0.8339, 0.0514], ["Ga", 0.4998, 0.333, 0.0523], ["Ga", 0.6677, 0.6674, 0.0519], ["Ga", 0.8333, 0.9998, 0.0515], ["Ga", 0.6664, 0.1662, 0.0519], ["Ga", 0.8331, 0.5008, 0.0515], ["Ga", 0.9995, 0.833, 0.0513], ["Ga", 0.9976, 0.3327, 0.0524], ["N", 0.0, 0.5, 0.0647], ["N", 0.1667, 0.8333, 0.0647], ["N", 0.0, 0.0, 0.0647], ["N", 0.1667, 0.3333, 0.0647], ["N", 0.3333, 0.6667, 0.0647], ["N", 0.3333, 0.1667, 0.0647], ["N", 0.5, 0.5, 0.0647], ["N", 0.6667, 0.8333, 0.0647], ["N", 0.5, 0.0, 0.0647], ["N", 0.6667, 0.3333, 0.0647], ["N", 0.8333, 0.6667, 0.0647], ["N", 0.8333, 0.1667, 0.0647], ["Ga", 0.0, 0.5, 0.1038], ["Ga", 0.1667, 0.8333, 0.1038], ["Ga", 0.0, 0.0, 0.1038], ["Ga", 0.1667, 0.3333, 0.1038], ["Ga", 0.3333, 0.6667, 0.1038], ["Ga", 0.3333, 0.1667, 0.1038], ["Ga", 0.5, 0.5, 0.1038], ["Ga", 0.6667, 0.8333, 0.1038], ["Ga", 0.5, 0.0, 0.1038], ["Ga", 0.6667, 0.3333, 0.1038], ["Ga", 0.8333, 0.6667, 0.1038], ["Ga", 0.8333, 0.1667, 0.1038], ["N", 0.1667, 0.6667, 0.1166], ["N", 0.3333, 1.0, 0.1166], ["N", 0.1667, 0.1667, 0.1166], ["N", 0.3333, 0.5, 0.1166], ["N", 0.5, 0.8333, 0.1166], ["N", 0.5, 0.3333, 0.1166], ["N", 0.6667, 0.6667, 0.1166], ["N", 0.8333, 1.0, 0.1166], ["N", 0.6667, 0.1667, 0.1166], ["N", 0.8333, 0.5, 0.1166], ["N", 0.0, 0.8333, 0.1166], ["N", 1.0, 0.3333, 0.1166], ["Ga", 0.1667, 0.6667, 0.1557], ["Ga", 0.3333, 1.0, 0.1557], ["Ga", 0.1667, 0.1667, 0.1557], ["Ga", 0.3333, 0.5, 0.1557], ["Ga", 0.5, 0.8333, 0.1557], ["Ga", 0.5, 0.3333, 0.1557], ["Ga", 0.6667, 0.6667, 0.1557], ["Ga", 0.8333, 1.0, 0.1557], ["Ga", 0.6667, 0.1667, 0.1557], ["Ga", 0.8333, 0.5, 0.1557], ["Ga", 0.0, 0.8333, 0.1557], ["Ga", 1.0, 0.3333, 0.1557], ["N", 0.0, 0.5, 0.1685], ["N", 0.1667, 0.8333, 0.1685], ["N", 0.0, 0.0, 0.1685], ["N", 0.1667, 0.3333, 0.1685], ["N", 0.3333, 0.6667, 0.1685], ["N", 0.3333, 0.1667, 0.1685], ["N", 0.5, 0.5, 0.1685], ["N", 0.6667, 0.8333, 0.1685], ["N", 0.5, 0.0, 0.1685], ["N", 0.6667, 0.3333, 0.1685], ["N", 0.8333, 0.6667, 0.1685], ["N", 0.8333, 0.1667, 0.1685], ["Ga", 0.0, 0.5, 0.2076], ["Ga", 0.1667, 0.8333, 0.2076], ["Ga", 0.0, 0.0, 0.2076], ["Ga", 0.1667, 0.3333, 0.2076], ["Ga", 0.3333, 0.6667, 0.2076], ["Ga", 0.3333, 0.1667, 0.2076], ["Ga", 0.5, 0.5, 0.2076], ["Ga", 0.6667, 0.8333, 0.2076], ["Ga", 0.5, 0.0, 0.2076], ["Ga", 0.6667, 0.3333, 0.2076], ["Ga", 0.8333, 0.6667, 0.2076], ["Ga", 0.8333, 0.1667, 0.2076], ["N", 0.1667, 0.6667, 0.2204], ["N", 0.3333, 1.0, 0.2204], ["N", 0.1667, 0.1667, 0.2204], ["N", 0.3333, 0.5, 0.2204], ["N", 0.5, 0.8333, 0.2204], ["N", 0.5, 0.3333, 0.2204], ["N", 0.6667, 0.6667, 0.2204], ["N", 0.8333, 1.0, 0.2204], ["N", 0.6667, 0.1667, 0.2204], ["N", 0.8333, 0.5, 0.2204], ["N", 0.0, 0.8333, 0.2204], ["N", 1.0, 0.3333, 0.2204], ["H", 0.3333, 1.0, 0.2408], ["H", 0.1667, 0.1667, 0.2408], ["H", 0.3333, 0.5, 0.2408], ["H", 0.5, 0.8333, 0.2408], ["H", 0.6667, 0.6667, 0.2408], ["H", 0.6667, 0.1667, 0.2408], ["H", 0.8333, 0.5, 0.2408], ["H", 0.0, 0.8333, 0.2408], ["H", 1.0, 0.3333, 0.2408], ["Zn", 0.4872, 0.3233, 0.9494], ["Al", 0.6889, 0.259, 0.8863], ["O", 0.3999, 0.9015, 0.7381], ["O", 0.316, 0.6582, 0.7145], ["O", 0.322, 0.5428, 0.7656], ["O", 0.8282, 0.797, 0.6363], ["O", 0.4693, 0.1455, 0.7667], ["Zn", 0.0926, 0.5131, 0.8387], ["O", 0.2851, 0.9684, 0.6502], ["O", 0.5194, 0.7268, 0.806], ["Zn", 0.9819, 0.8381, 0.6118], ["Zn", 0.4577, 0.1342, 0.8438], ["Zn", 0.8487, 0.9023, 0.7169], ["Zn", 0.8115, 0.6811, 0.6682], ["Zn", 0.9829, 0.2722, 0.877], ["O", 0.7928, 0.8708, 0.7885], ["Zn", 0.5528, 0.2085, 0.6153], ["Zn", 0.9718, 0.0383, 0.7906], ["Zn", 0.8368, 0.5041, 0.6156], ["O", 0.922, 0.863, 0.6857], ["O", 0.2327, 0.2453, 0.7532], ["O", 0.1305, 0.3743, 0.8512], ["O", 0.0265, 0.6378, 0.8524], ["Zn", 0.2936, 0.3589, 0.8532], ["Al", 0.6485, 0.6587, 0.9511], ["Zn", 0.9629, 0.731, 0.9368], ["O", 0.4875, 0.9453, 0.6869], ["Zn", 0.0193, 0.9445, 0.8881], ["O", 0.5286, 0.0176, 0.9625], ["O", 0.1387, 0.5859, 0.8042], ["O", 0.5659, 0.912, 0.9101], ["Zn", 0.1634, 0.6663, 0.9486], ["O", 0.1333, 0.8222, 0.9613], ["Zn", 0.3622, 0.339, 0.6121], ["O", 0.0049, 0.0119, 0.9623], ["Zn", 0.2781, 0.5854, 0.6776], ["Al", 0.424, 0.6377, 0.7379], ["O", 0.6157, 0.3529, 0.7178], ["Zn", 0.119, 0.9446, 0.6912], ["O", 0.5914, 0.307, 0.8287], ["Zn", 0.4383, 0.656, 0.6164], ["Zn", 0.6775, 0.9961, 0.6109], ["O", 0.0158, 0.014, 0.5968], ["Zn", 0.3068, 0.166, 0.78], ["O", 0.1818, 0.999, 0.9085], ["O", 0.3177, 0.6778, 0.596], ["Zn", 0.8879, 0.5456, 0.7542], ["Zn", 0.8567, 0.9638, 0.6569], ["O", 0.3116, 0.4397, 0.675], ["O", 0.0035, 0.5225, 0.5993], ["Zn", 0.4748, 0.7806, 0.8827], ["O", 0.2448, 0.1359, 0.6899], ["Zn", 0.1746, 0.0204, 0.9458], ["Zn", 0.9113, 0.6009, 0.8848], ["Zn", 0.1547, 0.2389, 0.6782], ["O", 0.2881, 0.9636, 0.8375], ["Zn", 0.7227, 0.0165, 0.8863], ["Zn", 0.7167, 0.3582, 0.6716], ["O", 0.5648, 0.1773, 0.6525], ["Zn", 0.3824, 0.1663, 0.6642], ["O", 0.1461, 0.8257, 0.5989], ["O", 0.6044, 0.6514, 0.9175], ["O", 0.6083, 0.9998, 0.7841], ["O", 0.0645, 0.3733, 0.9088], ["Al", 0.02, 0.1622, 0.6126], ["Al", 0.6314, 0.5183, 0.7203], ["O", 0.7907, 0.1949, 0.8698], ["O", 0.8117, 0.6602, 0.5959], ["Zn", 0.9334, 0.3915, 0.9322], ["O", 0.2641, 0.7047, 0.6528], ["O", 0.0335, 0.207, 0.7111], ["O", 0.765, 0.2253, 0.6832], ["O", 0.6932, 0.3508, 0.596], ["O", 0.44, 0.3143, 0.9133], ["O", 0.193, 0.8173, 0.698], ["Al", 0.6706, 0.1754, 0.9505], ["O", 0.5652, 0.8022, 0.7472], ["Al", 0.6123, 0.2435, 0.7424], ["O", 0.6477, 0.8195, 0.8653], ["O", 0.7835, 0.6302, 0.7399], ["O", 0.339, 0.6973, 0.9614], ["O", 0.511, 0.0139, 0.5988], ["O", 0.4515, 0.3447, 0.6455], ["Al", 0.484, 0.4933, 0.6639], ["O", 0.3238, 0.1682, 0.965], ["O", 0.0352, 0.6094, 0.9161], ["O", 0.5136, 0.5256, 0.5965], ["Al", 0.6271, 0.8487, 0.7817], ["O", 0.894, 0.7485, 0.9018], ["O", 0.7401, 0.2582, 0.9198], ["O", 0.3031, 0.8428, 0.7876], ["O", 0.0968, 0.6654, 0.7495], ["O", 0.6506, 0.8132, 0.5967], ["O", 0.4926, 0.4795, 0.8593], ["Zn", 0.5093, 0.8467, 0.9453], ["O", 0.6986, 0.9907, 0.6481], ["Al", 0.5648, 0.9405, 0.7207], ["O", 0.5158, 0.5027, 0.9651], ["O", 0.1485, 0.0726, 0.8034], ["Zn", 0.7781, 0.1607, 0.7687], ["Al", 0.1716, 0.0317, 0.8363], ["Zn", 0.33, 0.6494, 0.7973], ["Al", 0.2376, 0.7575, 0.7266], ["Zn", 0.3181, 0.9801, 0.6127], ["O", 0.6629, 0.12, 0.7346], ["Zn", 0.7462, 0.7907, 0.8949], ["Zn", 0.5149, 0.4857, 0.898], ["O", 0.7354, 0.6147, 0.8332], ["Zn", 0.9332, 0.7279, 0.8293], ["O", 0.8194, 0.5253, 0.6532], ["O", 0.2711, 0.1783, 0.8568], ["O", 0.8079, 0.669, 0.9619], ["Zn", 0.6068, 0.3471, 0.7919], ["O", 0.6464, 0.3077, 0.965], ["Zn", 0.6244, 0.7047, 0.8342], ["O", 0.6601, 0.817, 0.963], ["O", 0.9537, 0.174, 0.7681], ["O", 0.8787, 0.0027, 0.9039], ["Zn", 0.1588, 0.5551, 0.8958], ["Al", 0.6809, 0.6854, 0.6142], ["Zn", 0.8795, 0.788, 0.7657], ["Al", 0.3678, 0.4123, 0.7613], ["O", 0.5138, 0.1398, 0.8798], ["Zn", 0.8507, 0.1668, 0.7069], ["O", 0.011, 0.9064, 0.8494], ["O", 0.9745, 0.7195, 0.7907], ["O", 0.4812, 0.5136, 0.7342], ["O", 0.4508, 0.372, 0.7861], ["O", 0.8636, 0.1509, 0.5982], ["Al", 0.3147, 0.8609, 0.6713], ["O", 0.7294, 0.4324, 0.8765], ["O", 0.3641, 0.1689, 0.5979], ["Al", 0.06, 0.1568, 0.7425], ["O", 0.7218, 0.9579, 0.7061], ["Al", 0.4449, 0.9733, 0.7709], ["O", 0.8184, 0.1591, 0.962], ["Al", 0.6325, 0.0746, 0.6672], ["Zn", 0.165, 0.6629, 0.6174], ["Zn", 0.8743, 0.0371, 0.9417], ["O", 0.1767, 0.3093, 0.5992], ["Al", 0.1287, 0.7133, 0.7844], ["O", 0.5504, 0.6385, 0.6417], ["Al", 0.6361, 0.4535, 0.849], ["Zn", 0.218, 0.7967, 0.8556], ["O", 0.0155, 0.4916, 0.9642], ["O", 0.9897, 0.9687, 0.7446], ["Zn", 0.3488, 0.1449, 0.8936], ["O", 0.2885, 0.6882, 0.8724], ["O", 0.7497, 0.3525, 0.7666], ["O", 0.6263, 0.5645, 0.687], ["O", 0.024, 0.1447, 0.6474]]}, "definitions": "The barrier for holes is the channel's valence edge less the insulator's, and that for electrons is the insulator's conduction edge less the channel's. By our own rule, the glass's valence edge passes over one filled level for every 20 anions, which in oxides usually puts it 0.2 to 0.7 eV under the highest, and with nitrogen can put it further. Its conduction edge passes over up to as many empty levels that are spread over fewer than ten atoms.", "run_times": ["r²SCAN and HSE06 on the channel's crystal (4 atoms): 11 s on 16 vCPUs (Intel Xeon).", "melt, quench and vibrations of the glass with PET-MAD, 6 runs (129 atoms): 1,602 to 2,040 s each on 4 vCPUs (AMD EPYC, Intel Xeon).", "r²SCAN relaxation of the glass in the DFT code, 6 runs (129 atoms): 251 to 1,633 s each on 16 vCPUs (Intel Xeon).", "levels of the glass in the DFT code, once with HSE06 and twice with dielectric-dependent PBE0, 6 runs (129 atoms): 436 to 1,385 s each on 16 vCPUs (Intel Xeon).", "melt and quench of the insulator on the channel with PET-MAD, 10 runs (319 atoms): 819 to 1,285 s each on 16 vCPUs (AMD EPYC, Intel Xeon).", "r²SCAN relaxation of the stack in the DFT code, 10 runs (409 atoms): 409 to 1,229 s each on 16 vCPUs (Intel Xeon)."]}